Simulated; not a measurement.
{"formula": "Cu2CdGeTe3S", "space_group": "Cm", "property": "point defect", "of": {"defect": "Sb on Ge's site"}, "method": {"name": "r²SCAN+rVV10 supercell at one k-point, searched from several starting structures in PBEsol, corrected for its size, and set against HSE06's band edges", "program": "VASP 6.6.1, with our DFT code for the band edges and the permittivity, and pydefect 0.10.1 for the correction", "known_error": "Twenty donors' levels were 0.15 eV from measured ones on average, but the seven deeper than 0.1 eV were 0.4 off and the worst 1.4; formation energies were 0.5 eV off for Schottky and Frenkel pairs, nearly all in halides, and a like calculation of neutral oxygen vacancies was 0.8 eV off."}, "notes": ["Charges from +1 to −1 were calculated, in a supercell of 48 atoms whose images lie 11.0 Å apart. There, at one mean-value k-point, away from Γ, VASP relaxed eleven defect structures with PBEsol, and then, with r²SCAN+rVV10, the best at each charge that the defect held. A relaxation stops, often at its first step in the second functional, once it is predicted to gain under 4 meV more in the first or 8 meV in the second, and that gain is counted. One that runs out of steps may have up to 50 meV left. The size correction (after Kumagai and Oba) uses a static permittivity of 12.4 to 13.9 by axis, from our DFT code's perturbation theory with r²SCAN. That functional gives this crystal a direct gap of only 0.28 eV, so the permittivity is a rough one, from a coarse k-mesh that avoids the points of high symmetry.", "Only the nearest neighbours are listed, so longer bonds may be left out.", "The remaining notes are on the crystal's structure and ground state.", "The ground state's two gaps alone don't show whether spin–orbit coupling has inverted the bands.", "r²SCAN+rVV10 puts Cu's and Ag's filled d levels too high, so such a compound's gap is typically 0.6 to 1.1 eV too narrow, and can close."], "caution": "Some of these results are doubtful; see the notes after them.", "structure": {"cell": {"a": 8.445, "b": 8.477, "c": 7.086, "beta": 125.56}, "sites": [["Cu", "4b", 0, 0.2242, 0], ["Cd", "2a", 0.4713, 0, 0.4572], ["Ge", "2a", 0.0076, 0, 0.4664], ["Te", "2a", 0.6253, 0, 0.1921], ["Te", "4b", 0.1309, 0.2377, 0.7524], ["S", "2a", 0.0962, 0, 0.2144]], "relaxed_in": "r²SCAN+rVV10", "starting_structure": "a calculated one from the Open Quantum Materials Database"}, "values": {"host_band_gap_eV": 0.76, "stable_charges": [1, 0], "transition_levels": [{"charges": "+1/0", "above_valence_band_eV": 0.55, "below_conduction_band_eV": 0.21}], "formation_energy_with_fermi_level_at_valence_band_top_eV": {"+1": 0.6, "0": 1.15, "-1": 1.95}, "formation_energy_with_fermi_level_in_mid_gap_eV": 0.98, "growth_for_these_energies": {"favours_the_defect": "most", "chemical_potentials_from_elements_at_0_K_eV": {"Sb": -0.12, "Ge": 0.0}, "in_equilibrium_with": ["the phases into which the crystal would decompose, in its place", "elemental Ge", "solid GeTe from Alexandria", "solid GeSbTe₃ (structure by analogy)"]}, "unpaired_electrons": {"+1": 0, "0": 1}, "capture_of_a_carrier": {"charge_before": 0, "captures": "hole", "zero_phonon_line_eV": 0.55, "relaxation_energy_eV": 0.12, "mean_phonon_energy_meV": 19, "huang_rhys_factor": 6.2, "classical_barrier_to_nonradiative_capture_eV": 0.38, "emission_peak_if_radiative_eV": 0.43, "emission_width_at_300_K_eV": 0.19}}, "ground_state": {"method": "r²SCAN+rVV10", "program": "our DFT code", "energy_above_hull_meV_per_atom": 34, "magnetic_order": "none"}, "notes_on_the_results": {"notes": ["Aligned by the mean electrostatic potential, HSE06's valence-band top lies 0.43 eV below r²SCAN+rVV10's, and its conduction-band bottom 0.12 eV above r²SCAN+rVV10's, whose gap is 0.21 eV with the supercell's settings. These values leave out spin–orbit coupling, which narrows the ground state's gap by 0.08 eV. Unless it is said below, a deep level stays put while those edges move, so its depth changes by that edge's shift.", "No negative state was found to be stable in the gap (though the crossing (0/−1) lies only 0.04 eV inside the conduction band).", "At a charge of +1, it has 1 S at 2.49 Å and 3 Te at 2.78 to 2.81 Å, where Ge had 1 S at 2.30 Å and 3 Te at 2.61 Å. At a charge of 0, with one unpaired electron and 56% of the atoms' spin on one S and three Te, it has 1 S at 2.59 Å and 3 Te at 2.85 to 2.89 Å, where Ge had 1 S at 2.30 Å and 3 Te at 2.61 Å.", "These energies put the crystal 34 meV per atom above its competing phases of other formulas, so it is taken as level with them, which narrows the chemical potentials' range or fixes them.", "At a charge of 0 the defect can capture a hole from the valence-band top, which frees 0.55 eV. The atoms then move, by 3.1 amu^½ Å in mass-weighted distance, and give 0.12 eV to phonons, so the emission peaks at 0.43 eV. By the forces that set off that motion, the phonons' mean energy is 19 meV, and so the Huang–Rhys factor is 6.2. That makes the band 0.11 eV wide at half its height in the cold, and 0.19 eV at 300 K. The two states' parabolas cross 0.38 eV up, which is the classical barrier to capture without light. Any error in HSE06's gap passes into these energies. Stiff modes rule the phonons' mean energy, so the Huang–Rhys factor is a lower bound. In our tests in GaN, this method's emission peaks were 0.15 to 0.9 eV too low."]}, "run_times": {"this_property": ["Our DFT code, r²SCAN single point, 2 runs (8 atoms): 8 s (48 k-points) and 20 s (200 k-points) on 4 vCPUs (AMD EPYC).", "Our DFT code, r²SCAN single point with band energies (8 atoms, 120 k-points, bands at 172 k-points): 15 s on 16 vCPUs (AMD EPYC).", "Our DFT code, r²SCAN single point with band energies, 2 runs (8 atoms): 13 s (120 k-points, bands at 10 k-points) and 16 s (100 k-points, bands at 4 k-points) on 4 vCPUs.", "Our DFT code, HSE06 single point with band energies, 2 runs (8 atoms, 75 k-points): 62 s (bands at 3 k-points) and 2.4 min (bands at 5 k-points) on 16 vCPUs.", "Our DFT code, HSE06 single point (8 atoms, 75 k-points): 70 s on 16 vCPUs (AMD EPYC).", "Our DFT code, r²SCAN DFPT permittivity and Born charges with their ground state (8 atoms, 45 k-points): 10 min on 4 vCPUs (Intel Xeon 6975P-C).", "Our DFT code, r²SCAN DFPT Γ-point phonons with their ground state (8 atoms, 45 k-points): 47 min on 4 vCPUs (Intel Xeon 6975P-C).", "pydefect, finite-size charge corrections, 12 runs: 2 to 3 s each on 4 vCPUs (AMD EPYC), summing to 30 s.", "Its runs, timed or not, include those on the perfect crystal, and any on an element, but not those behind its hull of competing phases."]}}